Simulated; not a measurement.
{"formula": "Ba5In4Te4S7", "space_group": "Imm2", "property": "Bader charges", "method": {"name": "r²SCAN+rVV10, with Bader's analysis of the density", "program": "our DFT code", "known_error": "In our tests on over 100 crystals, our DFT code's and VASP's mean charges of an element differed by 0.01 e in the median, and by about 0.3 e at most, in perchlorates, where our DFT code's match a calculation with all the electrons."}, "notes": ["Sites are numbered by element in the order of the structure's list, and are given only where an element's atoms differ by 0.05 e or more.", "A Bader charge is not an oxidation state: in a salt it's usually smaller, and in an alloy it also counts how the atoms share the space.", "Our own script averages the atoms' charges, and gives any maximum of the density on a bond between two like atoms of a non-metal or metalloid to those atoms.", "The values leave out spin–orbit coupling.", "The remaining notes are on the crystal's structure and ground state.", "The gap in r²SCAN+rVV10 is typically 20 to 30% too narrow, by our tests."], "structure": {"cell": {"a": 4.392, "b": 39.106, "c": 7.358}, "sites": [["Ba", "2a", 0, 0, 0], ["Ba", "4d", 0, 0.1134, 0.1514], ["Ba", "4d", 0, 0.1846, 0.6509], ["In", "4d", 0, 0.3021, 0.6305], ["In", "4d", 0, 0.4458, 0.0096], ["Te", "4d", 0, 0.0892, 0.6533], ["Te", "4d", 0, 0.2407, 0.0639], ["S", "2b", 0, 0.5, 0.1831], ["S", "4d", 0, 0.3419, 0.8842], ["S", "4d", 0, 0.3474, 0.3982], ["S", "4d", 0, 0.4477, 0.6747]], "relaxed_in": "r²SCAN+rVV10", "starting_structure": "a measured one from the Crystallography Open Database"}, "values": {"mean_charges_e": {"Ba": 1.49, "In": 1.06, "Te": -0.82, "S": -1.2}, "charges_of_unlike_sites_e": {"Ba1": 1.53, "Ba2": 1.49, "Ba3": 1.47, "Te1": -0.77, "Te2": -0.86, "S1": -1.11, "S2": -1.2, "S3": -1.22, "S4": -1.23}, "mean_basin_volumes_Å3": {"Ba": 27.6, "In": 20.9, "Te": 44.6, "S": 32.9}}, "ground_state": {"method": "r²SCAN+rVV10", "program": "our DFT code", "energy_above_hull_meV_per_atom": 1, "magnetic_order": "none"}, "run_times": {"this_property": ["Our DFT code, r²SCAN+rVV10 single point with Bader charges (20 atoms, 80 k-points): 32 s on 16 vCPUs (AMD EPYC)."]}}